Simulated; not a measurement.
{"formula": "TiGaAl4", "space_group": "Cmc2_1", "property": "electric field gradients and quadrupole couplings", "method": {"name": "r²SCAN", "program": "dft", "known_error": "In our tests on 74 crystals, 83 quadrupole couplings of various elements lay typically 10% from the measured ones, and within 25% four times in five, though small ones can be far off."}, "notes": ["The gradients are for atoms at rest. Vzz is the tensor's principal value of largest size. A coupling is the size of eQVzz/h, for the isotope's tabulated quadrupole moment Q (Stone, IAEA, INDC(NDS)-0833, 2021). A site's number counts its element's sites in the structure's order."], "caution": "Some of these results are doubtful; see the notes after them.", "values": {"sites": {"Ti": {"Vzz_1e21_V_per_m2": 1.05, "asymmetry": 0.99, "isotope": "49Ti", "quadrupole_coupling_size_MHz": 6.25, "highest_NQR_line_MHz": 1.2}, "Ga": {"Vzz_1e21_V_per_m2": 3.33, "asymmetry": 0.82, "isotope": "69Ga", "quadrupole_coupling_size_MHz": 13.7, "highest_NQR_line_MHz": 7.6}, "Al1": {"Vzz_1e21_V_per_m2": -2.63, "asymmetry": 0.13, "Vzz_axis": "towards a neighbouring Ti", "isotope": "27Al", "quadrupole_coupling_size_MHz": 9.31, "highest_NQR_line_MHz": 2.78}, "Al2": {"Vzz_1e21_V_per_m2": 1.73, "asymmetry": 0.78, "Vzz_axis": "at 84° to its shortest bond (to Ti)", "isotope": "27Al", "quadrupole_coupling_size_MHz": 6.14, "highest_NQR_line_MHz": 1.69}, "Al3": {"Vzz_1e21_V_per_m2": -1.45, "asymmetry": 0.55, "Vzz_axis": "at 78° to its shortest bond (to Ga)", "isotope": "27Al", "quadrupole_coupling_size_MHz": 5.15, "highest_NQR_line_MHz": 1.47}, "Al4": {"Vzz_1e21_V_per_m2": -1.39, "asymmetry": 0.71, "Vzz_axis": "along a", "isotope": "27Al", "quadrupole_coupling_size_MHz": 4.92, "highest_NQR_line_MHz": 1.37}}}, "structure": {"cell": {"a": 3.857, "b": 11.985, "c": 8.222}, "sites": [["Ti", "4a", 0, 0.1621, 0], ["Ga", "4a", 0, 0.3295, 0.2491], ["Al", "4a", 0, 0.0004, 0.2508], ["Al", "4a", 0, 0.1732, 0.4994], ["Al", "4a", 0, 0.3308, 0.7513], ["Al", "4a", 0, 0.4981, 0.9998]], "relaxed_in": "r²SCAN", "starting_structure": "a calculated one from the Alexandria database"}, "ground_state": {"method": "r²SCAN", "program": "dft", "energy_above_hull_meV_per_atom": 112, "magnetic_order": "none"}, "notes_on_the_results": {"notes": ["By Löwdin's projections, Al1's p orbital along the axis of Vzz holds 0.83 electrons, and the two across it 0.67 each on average; Al2's p orbital along the axis of Vzz holds 0.57 electrons, and the two across it 0.68 each on average; Al3's p orbital along the axis of Vzz holds 0.82 electrons, and the two across it 0.70 each on average. These counts move charge from anions to cations, so they compare only between sites with like neighbours, and to about 0.03 electron. In our tests an imbalance of under 0.2 electron followed the gradient poorly.", "At Ti and Ga, a coarser mesh of k-points may change the gradient by up to a quarter, or by 0.04 × 10²¹ V/m² where it is small.", "Where the asymmetry is near 1, Vzz's sign and axis say little."]}, "run_times": {"this_property": ["r²SCAN single point with electric field gradients (12 atoms, 1,080 k-points): 18 s on 16 vCPUs (Intel Xeon).", "r²SCAN single point with electric field gradients (12 atoms, 450 k-points): 40 s on 4 vCPUs (Intel Xeon).", "r²SCAN single point (12 atoms, 450 k-points): 56 s on 4 vCPUs (Intel Xeon).", "Together these used 11 vCPU-minutes."]}}